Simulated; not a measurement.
{"material": "amorphous SiO₂/largely crystalline HfO₂ with an oxide layer of 50% Ra and 50% Th", "family": "dipole layers between amorphous silica and largely crystalline hafnia", "design": {"dopant": "Ra", "codopant": "Th", "share": 50}, "added_cations_1e14_per_cm2": {"Ra": 3.63, "Th": 3.63}, "method": "Learned potentials made this structure. NEP89 quenched the two films, and PET-MAD relaxed them, and then, with every mass set to 25 u, melted the middle of the stack at 5000 K, held it at 3200 K for 4.5 ps, cooled it to 1400 K in 9 ps and then to 100 K, and relaxed it. r²SCAN at 500 eV (PAW, Γ point, dipole correction) then relaxed it for up to 12 steps, towards 0.12 eV/Å. Atoms tagged 0 stayed where the potentials put them, and those tagged 2 moved as one body. The undoped stacks' and crystalline oxides' values were calculated beforehand in the DFT code, with the same PAW files. A threshold shift is the vacuum step of a blank, which is the same stack with a layer of HfO₂, less this stack's.", "check_against_measurements": "This method missed its check: for six elements, differences between mean shifts were 0.32 V off, where 0.25 was allowed and predicting no change gives 0.44. That supports a large change's direction, and not its size. The other quantities are unchecked. No measured shift was compared for Ra. No measured shift was compared for Th.", "limits": "There is no silicon channel, gate metal or fixed charge, and the layer was put at the interface by hand. The potentials have no explicit long-range electrostatics. PET-MAD's energies favour large dipoles more than r²SCAN's do, so it probably exaggerates differences between layers. The slab's free faces can set its gap. The melt's height is fixed by an assumed volume for each oxide, which the added thickness mostly repeats.", "note": "This is one small glass. Its step scatters from glass to glass by 0.6 to 1.2 V, depending on the layer, so only the mean of many is a prediction. A state's shares are as the DFT code divides it among the atoms, and another division would give other shares.", "zero_of_the_shifts": "The blank only adds HfO₂ to HfO₂, which should shift nothing, yet its vacuum step lies 0.26 ± 0.05 V from that of the stack with no layer, for an unknown cause. So the zero of these shifts is unsure by about that much, and those from the blank were mostly more negative than the measured ones.", "threshold_shift_of_all_cells_V": {"mean": -0.759, "standard_error": 0.076, "cells": 128, "mean_from_the_stack_with_no_layer": -0.494}, "r2SCAN": {"vacuum_step_hafnia_less_silica_eV": -0.294, "slab_gap_eV": 3.747, "highest_filled_state_shares": {"O": 0.94, "Si": 0.0, "Hf": 0.03, "Ra": 0.01, "Th": 0.01}, "lowest_empty_state_shares": {"O": 0.4, "Si": 0.01, "Hf": 0.3, "Ra": 0.01, "Th": 0.28}, "threshold_shift_V": -1.045, "largest_force_left_eV_per_angstrom": 0.091, "dopants": {"Ra": {"effective_coordination_number": 6.94, "oxygen_bond_angstrom": 2.824, "share_of_its_oxygens_on_Si": 0.11, "share_of_its_oxygens_on_Hf": 0.96}, "Th": {"effective_coordination_number": 5.17, "oxygen_bond_angstrom": 2.293, "share_of_its_oxygens_on_Si": 0.39, "share_of_its_oxygens_on_Hf": 0.56}}, "Si_O_Si_bridges": 43, "oxygens_on_one_Si": 11, "O_O_bonds": 0}, "structure_from_the_learned_potentials": {"cell_angstrom": [10.5, 10.5, 30.0], "elements": "O Si O O O O Si O O O Si O O O Si O O Si O Si O Si O O O Si O Si Si O Si Si O O O O Si O O O O O Si O O O O O Si Si Si Si O O O O O O O O Si O O Si Si Si O O Si O Si O Hf O O O Hf Hf Hf O O O Hf Hf O O O Hf Hf O O Hf O O O O Hf O O Hf Hf Hf O O O O O O Hf O Hf O O O O O Hf O Hf Hf O Hf O Hf O O O O O O Hf O Hf O O O O O Hf Hf O O O O O Ra Th O O Th Ra O O O O O O Ra O Th O O Th Ra", "tags": "10101111011001011011101010001011110111000010000100101010010000010110110022222221112212211212111112211222112221112121212121212121221122121211121111111111111111111111", "positions_angstrom": [[10.15, 3.21, 15.927], [9.276, 6.598, 8.779], [1.5, 10.176, 10.45], [2.996, 5.014, 5.062], [7.159, 2.776, 10.925], [7.61, 8.232, 11.758], [9.747, 5.051, 12.524], [10.111, 8.53, 10.82], [1.563, 6.036, 6.793], [8.652, 6.384, 10.242], [1.167, 8.788, 11.262], [9.256, 2.443, 7.346], [2.486, 1.594, 8.786], [6.821, 7.908, 16.336], [8.118, 1.306, 7.235], [6.963, 9.928, 13.64], [3.057, 3.276, 13.145], [5.619, 5.34, 8.333], [3.837, 0.837, 10.89], [2.791, 0.373, 9.779], [0.128, 4.715, 13.827], [3.418, 9.474, 7.316], [8.221, 4.537, 12.669], [8.483, 7.932, 8.26], [7.854, 0.289, 11.127], [4.455, 5.193, 5.765], [5.246, 6.572, 5.402], [1.819, 4.564, 6.129], [7.027, 9.732, 12.021], [4.248, 5.209, 7.423], [4.169, 0.138, 12.329], [0.271, 3.148, 10.202], [0.494, 2.084, 13.424], [10.36, 4.422, 11.154], [0.328, 7.123, 8.725], [7.705, 2.191, 13.526], [0.202, 4.677, 15.456], [1.532, 2.538, 11.046], [0.644, 3.569, 8.633], [4.739, 2.2, 7.479], [10.146, 8.079, 6.351], [4.772, 8.794, 6.74], [9.007, 7.513, 11.367], [6.522, 4.073, 7.814], [7.016, 1.912, 6.201], [3.622, 9.763, 8.919], [6.17, 6.789, 7.861], [5.47, 9.633, 11.528], [5.922, 2.996, 6.723], [5.887, 7.631, 6.487], [7.966, 1.594, 10.151], [8.675, 8.676, 6.835], [2.389, 7.746, 10.92], [8.685, 10.321, 6.884], [9.529, 2.08, 10.12], [0.257, 4.085, 6.026], [2.465, 3.141, 6.65], [9.65, 6.662, 12.568], [2.119, 8.528, 7.169], [7.323, 1.287, 8.65], [10.026, 3.853, 7.48], [3.101, 0.407, 6.583], [5.366, 3.873, 5.463], [4.592, 2.897, 13.513], [0.922, 7.451, 7.232], [7.193, 3.33, 12.446], [5.69, 3.851, 12.812], [9.201, 5.213, 7.88], [1.864, 2.241, 12.607], [5.245, 5.552, 9.883], [3.167, 1.871, 7.331], [7.318, 8.254, 5.997], [9.725, 2.383, 23.408], [8.37, 9.386, 24.869], [3.119, 5.882, 24.879], [8.37, 5.882, 24.87], [9.738, 5.881, 23.402], [7.068, 4.13, 24.508], [9.738, 9.384, 23.4], [4.536, 9.463, 21.247], [3.958, 0.69, 18.866], [5.906, 9.51, 18.34], [1.823, 7.632, 24.509], [7.075, 7.633, 24.5], [0.415, 5.602, 18.824], [8.311, 0.646, 22.919], [5.92, 2.385, 24.937], [7.936, 7.775, 20.864], [3.946, 7.64, 20.683], [3.062, 4.125, 22.928], [3.069, 8.411, 15.939], [1.815, 0.634, 24.516], [3.433, 5.08, 18.906], [7.26, 9.63, 20.736], [1.588, 3.12, 19.947], [6.155, 7.214, 20.086], [0.448, 7.282, 20.149], [0.668, 2.383, 24.938], [5.59, 4.13, 23.124], [3.943, 9.793, 17.398], [3.067, 4.263, 20.751], [4.486, 5.883, 23.406], [0.342, 4.13, 23.126], [5.93, 5.888, 24.928], [2.63, 0.835, 12.957], [4.323, 2.687, 21.152], [3.074, 7.635, 22.924], [5.589, 0.637, 23.124], [4.473, 2.384, 23.415], [1.08, 8.935, 12.857], [5.628, 0.142, 19.946], [0.937, 8.052, 18.264], [5.931, 9.381, 24.93], [5.09, 1.351, 13.019], [5.6, 7.634, 23.112], [8.839, 7.383, 19.069], [7.068, 0.636, 24.507], [9.409, 6.039, 21.217], [4.485, 9.384, 23.408], [6.31, 0.98, 14.843], [3.111, 2.386, 24.897], [8.976, 5.607, 18.0], [8.312, 4.124, 22.92], [10.471, 4.186, 20.472], [0.678, 5.886, 24.933], [10.205, 0.088, 15.186], [3.119, 9.386, 24.88], [7.048, 1.544, 19.942], [0.342, 0.637, 23.125], [3.06, 0.646, 22.929], [9.446, 1.823, 14.739], [9.849, 0.5, 19.172], [1.817, 4.13, 24.515], [8.362, 2.385, 24.888], [6.978, 5.509, 18.045], [0.352, 7.633, 23.116], [4.376, 5.788, 21.346], [8.325, 7.635, 22.915], [8.716, 0.659, 20.678], [5.912, 7.176, 17.946], [9.718, 9.091, 21.189], [0.678, 9.38, 24.931], [4.945, 6.735, 12.922], [1.462, 5.601, 21.059], [5.144, 10.212, 15.822], [8.963, 9.589, 17.277], [5.194, 7.907, 14.803], [1.724, 4.868, 15.962], [7.86, 1.258, 15.952], [1.802, 9.918, 14.646], [1.751, 0.464, 20.467], [9.7, 2.389, 21.308], [3.919, 7.971, 18.615], [3.888, 9.355, 13.331], [2.495, 0.452, 16.596], [4.971, 2.651, 15.073], [8.988, 3.994, 19.133], [6.643, 4.089, 20.469], [2.089, 8.265, 20.586], [4.538, 7.348, 10.99], [4.635, 6.452, 16.533], [9.755, 5.792, 16.156], [2.35, 6.558, 17.435], [3.22, 2.934, 17.178]]}, "structure_after_r2SCAN": {"cell_angstrom": [10.5, 10.5, 30.0], "elements": "O Si O O O O Si O O O Si O O O Si O O Si O Si O Si O O O Si O Si Si O Si Si O O O O Si O O O O O Si O O O O O Si Si Si Si O O O O O O O O Si O O Si Si Si O O Si O Si O Hf O O O Hf Hf Hf O O O Hf Hf O O O Hf Hf O O Hf O O O O Hf O O Hf Hf Hf O O O O O O Hf O Hf O O O O O Hf O Hf Hf O Hf O Hf O O O O O O Hf O Hf O O O O O Hf Hf O O O O O Ra Th O O Th Ra O O O O O O Ra O Th O O Th Ra", "tags": "10101111011001011011101010001011110111000010000100101010010000010110110022222221112212211212111112211222112221112121212121212121221122121211121111111111111111111111", "positions_angstrom": [[10.405, 3.184, 16.048], [9.276, 6.598, 8.779], [1.525, 10.196, 10.462], [2.996, 5.014, 5.062], [7.107, 2.716, 10.916], [7.68, 8.242, 11.82], [9.649, 5.027, 12.503], [10.144, 8.525, 10.801], [1.563, 6.036, 6.793], [8.674, 6.404, 10.247], [1.182, 8.814, 11.29], [9.256, 2.443, 7.346], [2.486, 1.594, 8.786], [6.772, 7.957, 16.436], [8.118, 1.306, 7.235], [7.03, 10.027, 13.642], [3.054, 3.268, 13.146], [5.619, 5.34, 8.333], [3.913, 0.824, 10.851], [2.815, 0.382, 9.789], [-0.207, 4.522, 13.891], [3.418, 9.474, 7.316], [8.082, 4.662, 12.446], [8.483, 7.932, 8.26], [7.935, 0.256, 11.101], [4.455, 5.193, 5.765], [5.246, 6.572, 5.402], [1.819, 4.564, 6.129], [7.097, 9.75, 12.051], [4.248, 5.209, 7.423], [4.223, 0.134, 12.308], [0.268, 3.145, 10.211], [0.584, 1.986, 13.482], [10.368, 4.406, 11.177], [0.328, 7.123, 8.725], [7.77, 2.31, 13.522], [0.055, 4.73, 15.511], [1.526, 2.521, 11.046], [0.644, 3.569, 8.633], [4.739, 2.2, 7.479], [10.146, 8.079, 6.351], [4.772, 8.794, 6.74], [9.057, 7.515, 11.388], [6.522, 4.073, 7.814], [7.016, 1.912, 6.201], [3.622, 9.763, 8.919], [6.17, 6.789, 7.861], [5.555, 9.654, 11.514], [5.922, 2.996, 6.723], [5.887, 7.631, 6.487], [7.968, 1.578, 10.158], [8.675, 8.676, 6.835], [2.382, 7.759, 10.945], [8.685, 10.321, 6.884], [9.519, 2.1, 10.108], [0.257, 4.085, 6.026], [2.465, 3.141, 6.65], [9.72, 6.639, 12.567], [2.119, 8.528, 7.169], [7.323, 1.287, 8.65], [10.026, 3.853, 7.48], [3.101, 0.407, 6.583], [5.366, 3.873, 5.463], [4.585, 2.89, 13.536], [0.922, 7.451, 7.232], [7.159, 3.352, 12.411], [5.65, 3.835, 12.781], [9.201, 5.213, 7.88], [1.892, 2.216, 12.602], [5.246, 5.573, 9.874], [3.167, 1.871, 7.331], [7.318, 8.254, 5.997], [9.56, 2.573, 23.485], [8.205, 9.577, 24.946], [2.955, 6.073, 24.956], [8.205, 6.073, 24.947], [9.573, 6.072, 23.478], [6.904, 4.32, 24.585], [9.573, 9.574, 23.477], [4.36, 9.67, 21.301], [3.806, 0.853, 18.853], [5.824, 9.768, 18.381], [1.658, 7.823, 24.586], [6.91, 7.824, 24.577], [0.245, 5.782, 18.858], [8.147, 0.837, 22.995], [5.755, 2.575, 25.014], [7.799, 7.989, 20.932], [3.836, 7.834, 20.735], [2.897, 4.316, 23.004], [3.011, 8.557, 15.964], [1.65, 0.825, 24.593], [3.299, 5.276, 18.973], [7.094, 9.835, 20.811], [1.44, 3.299, 19.988], [6.003, 7.415, 20.169], [0.275, 7.451, 20.18], [0.503, 2.573, 25.015], [5.426, 4.321, 23.201], [3.955, 9.983, 17.392], [2.918, 4.446, 20.813], [4.321, 6.074, 23.483], [0.177, 4.321, 23.202], [5.765, 6.078, 25.005], [2.684, 0.812, 12.88], [4.148, 2.848, 21.237], [2.909, 7.825, 23.001], [5.425, 0.827, 23.201], [4.309, 2.575, 23.492], [1.032, 8.978, 12.873], [5.465, 0.368, 20.009], [0.749, 8.208, 18.24], [5.766, 9.572, 25.007], [5.11, 1.353, 13.023], [5.436, 7.825, 23.189], [8.649, 7.536, 19.126], [6.904, 0.826, 24.584], [9.25, 6.222, 21.285], [4.32, 9.575, 23.485], [6.337, 1.064, 14.867], [2.946, 2.576, 24.974], [8.804, 5.723, 18.069], [8.148, 4.314, 22.996], [10.318, 4.34, 20.528], [0.514, 6.077, 25.009], [10.2, 0.181, 15.268], [2.954, 9.576, 24.957], [6.87, 1.759, 20.026], [0.177, 0.828, 23.202], [2.896, 0.837, 23.006], [9.493, 1.922, 14.819], [9.671, 0.677, 19.25], [1.652, 4.32, 24.592], [8.197, 2.575, 24.964], [6.814, 5.606, 18.168], [0.188, 7.824, 23.192], [4.204, 5.98, 21.426], [8.16, 7.826, 22.992], [8.536, 0.88, 20.729], [5.821, 7.278, 18.034], [9.577, 9.231, 21.249], [0.513, 9.571, 25.008], [5.039, 6.748, 12.976], [1.286, 5.754, 21.11], [5.205, 10.231, 15.78], [8.834, 9.681, 17.349], [5.158, 7.935, 14.872], [1.525, 5.263, 15.88], [7.878, 1.412, 15.968], [1.762, 10.036, 14.643], [1.625, 0.63, 20.604], [9.548, 2.578, 21.391], [3.845, 8.18, 18.638], [3.909, 9.31, 13.239], [2.617, 0.643, 16.379], [4.971, 2.675, 15.086], [8.848, 4.134, 19.19], [6.508, 4.303, 20.613], [1.964, 8.368, 20.539], [4.548, 7.374, 11.082], [4.551, 6.585, 16.6], [9.392, 5.644, 16.157], [2.265, 6.771, 17.515], [2.741, 3.05, 17.275]]}, "run_times": ["melt and quench of 2 cells with the learned potential PET-MAD, 64 runs (164 atoms): 2,146 to 8,077 s each on 4 vCPUs (AMD EPYC, Intel Xeon).", "r²SCAN relaxation, 128 runs (164 atoms): 296 to 2,464 s each on 16 vCPUs (AMD EPYC, Intel Xeon).", "HSE06 single point, 4 runs (164 atoms): 992 to 1,272 s each on 16 vCPUs (Intel Xeon)."]}